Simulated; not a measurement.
{"formula": "Ba6ZnRu2O12", "space_group": "C2/m", "property": "relaxed structure and formation energy", "method": {"name": "r²SCAN", "program": "dft", "known_error": "On oxides and halides in our tests, it missed measured formation enthalpies by 0.07 eV per atom and volumes by 1% on average. Its competing phases and elements may have used any of our builds. Put on one zero, their energies agreed within 0.13 meV per atom in nine of ten, but about one magnetic run in fifty ended in another state."}, "notes": ["A learned potential took the relaxation's first steps, and DFT finished it. No distortion of lower symmetry was looked for, except any that an order of spins or orbitals brings, so the crystal may be unstable against one.", "The hull is built from a list of measured and predicted phases of these elements, in the same method. Most of those were relaxed by a learned potential and then loosely by DFT, which in a few left the potential's cell as it was.", "In our tests the cohesive energies of 22 transition metals missed by 0.4 eV per atom on average, and a compound carries its elements' errors in proportion.", "A label such as Ba1 counts that element's sites, in the structure's order.", "The formation energy is relative to bcc Ba, hcp Zn, hcp Ru and O₂ molecules.", "Our list of phases has no other structure of this formula, so none was compared.", "The calculation leaves out spin–orbit coupling, which is strong on Ru, and can change or remove the moments, and with them the order and any gap.", "r²SCAN can choose the wrong magnetic order, or give one to a crystal that really has none."], "caution": "Some of these results are doubtful; see the notes after them.", "structure": {"cell": {"a": 17.32, "b": 5.772, "c": 7.17, "beta": 113.69}, "sites": [["Ba", "4i", 0.1146, 0, 0.7084], ["Ba", "4i", 0.2102, 0, 0.2874], ["Ba", "4i", 0.4523, 0, 0.7168], ["Zn", "2a", 0, 0, 0], ["Ru", "4i", 0.3319, 0, 0.0011], ["O", "4e", 0.25, 0.25, 0], ["O", "4i", 0.0513, 0, 0.3056], ["O", "4i", 0.2804, 0, 0.6978], ["O", "4i", 0.3807, 0, 0.304], ["O", "8j", 0.0904, 0.2678, 0.9992]], "relaxed_in": "r²SCAN", "before_relaxation": {"source": "a guess, made by putting other elements into another crystal's structure, and relaxing or resizing it with learned potentials", "space_group": "C2/m", "cell": {"a": 17.214, "b": 5.719, "c": 7.166, "beta": 113.53}, "sites": [["Ba", "4i", 0.1132, 0, 0.7052], ["Ba", "4i", 0.2101, 0, 0.2936], ["Ba", "4i", 0.4526, 0, 0.7176], ["Zn", "2a", 0, 0, 0], ["Ru", "4i", 0.3276, 0, 0.0015], ["O", "4e", 0.25, 0.25, 0], ["O", "4i", 0.0501, 0, 0.3034], ["O", "4i", 0.2784, 0, 0.6936], ["O", "4i", 0.3809, 0, 0.3088], ["O", "8j", 0.0924, 0.269, 0.9997]]}}, "values": {"formation_energy_eV_per_atom": -2.367, "energy_above_hull_meV_per_atom": 0, "cohesive_energy_eV_per_atom": 5.24, "band_gap_eV": 1.49, "density_g_per_cm3": 6.49, "volume_Å3_per_atom": 15.63, "magnetic_order": "antiferromagnetic", "kind_of_order_is_decided_in_this_method": true, "net_moment_μB_per_formula_unit": 0.0, "dimensions_of_bonding": 3, "is_polar": false, "nearest_neighbours_Å": {"Ru–O": 1.9, "Zn–O": 2.01, "Ba–O": 2.65}, "neighbours": {"Ba1, Ba2 and Ba3": "9 O at 2.65 to 2.95 Å", "Zn": "6 O (2 at 2.01 and 4 at 2.20 Å) [ZnO₆ octahedron]", "Ru": "6 O (2 at 1.90, 2 at 1.99 and 2 at 2.02 Å) [RuO₆ octahedron]", "O1": "2 Ru at 2.02 Å (180° apart) and 4 Ba (2 at 2.82 and 2 at 2.83 Å)", "O2": "1 Zn at 2.01 Å and 5 Ba at 2.65 to 2.89 Å", "O3 and O4": "1 Ru at 1.99 Å and 5 Ba at 2.69 to 2.95 Å", "O5": "1 Ru at 1.90 Å, 1 Zn at 2.20 Å (Ru–O–Zn 180°) and 4 Ba (1 at 2.74, 1 at 2.76 and 2 at 2.78 Å)"}, "shortest_distances_of_other_pairs_Å": {"Ba–Zn": 3.39, "Ba–Ru": 3.45, "Ba–Ba": 3.72}, "lowest_mixture_of_other_formulas": [{"formula": "Ba5Ru2O10", "space_group": "C222_1", "share_of_atoms": 0.809, "formation_energy_eV_per_atom": -2.357, "structure_is_by_analogy": true}, {"formula": "BaZnO2", "space_group": "P3_121", "share_of_atoms": 0.191, "formation_energy_eV_per_atom": -2.263, "structure_is_from": "the Materials Project"}], "energy_above_that_mixture_meV_per_atom": -28}, "notes_on_the_results": {"notes": ["Through its 9 O, Ba1 shares faces with 5 Ba, 1 Zn and 3 Ru, edges with 4 Ba, and corners with 8 Ba and 1 Zn. Through its 9 O, Ba2 shares faces with 5 Ba, 1 Zn and 3 Ru, edges with 4 Ba, and corners with 8 Ba and 1 Ru. Through its 9 O, Ba3 shares faces with 5 Ba, 2 Zn and 2 Ru, edges with 4 Ba, and corners with 8 Ba and 1 Ru. Through its 6 O, Zn shares faces with 8 Ba, and corners with 2 Ba and 4 Ru. Through its 6 O, Ru shares faces with 8 Ba, and corners with 2 Ba, 2 Zn and 2 Ru (Ru–O–Ru 180°).", "The Ba₅Ru₂O₁₀ in the mixture lies 10 meV per atom below a measured form, which is in space group P6_3/mmc (COD 4030644).", "The relaxed crystal is itself among the listed phases, one built by analogy with a form of Sr₆ZnRu₂O₁₂.", "Whether the band gap is direct is left open, since the calculated cell is nearly 3 copies of a smaller one, whose bands it folds together.", "Without a U, the gap in r²SCAN of a compound with moments on an open d shell can be several times too narrow."]}, "run_times": {"relaxation_and_ground_state": ["The learned potential PET-MAD, first guess at the structure, which DFT may not use (21 atoms): 13 s on 4 vCPUs (Intel Xeon).", "r²SCAN single point, 2 runs (21 atoms): 16 s (60 k-points, light settings) and 38 s (32 k-points, spin-polarised) on 4 vCPUs (AMD EPYC).", "r²SCAN single point, 18 runs (spin-polarised): from 9 s (21 atoms, 60 k-points, light settings) to 24 s (21 atoms, 128 k-points) on 16 vCPUs (AMD EPYC), summing to 5.0 min.", "r²SCAN relaxation, 3 runs (21 atoms): from 15 s (60 k-points, 7 steps) to 27 s (60 k-points, spin-polarised, 7 steps) on 16 vCPUs (AMD EPYC), summing to 63 s.", "r²SCAN single point with band energies, 2 runs (21 atoms, 128 k-points, spin-polarised): 38 s (bands at 37 k-points) and 59 s (bands at 66 k-points) on 16 vCPUs (AMD EPYC).", "Together these used 2.1 vCPU-hours."]}}